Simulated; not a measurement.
{"formula": "TiFeSn", "space_group": "Pnma", "property": "orbital make-up of the electronic states", "method": {"name": "r²SCAN, with Löwdin's projections of the states", "program": "our DFT code", "known_error": "In our tests on 61 crystals, our DFT code and VASP agreed within 0.05 eV on a centre and 1 point on a share nine times in ten, but another choice of orbitals often changes a share by 10 to 60% of itself, and typically moves a centre by 0.1 eV, or by 0.3 for an early metal's d and 0.7 for a metal's p."}, "notes": ["Our DFT code projects the states on free atoms' orbitals, made orthogonal by Löwdin's method, and our own script averages over energy, so counts and shares are approximate.", "A shell's centre is the mean energy of the middle 80% of its filled states, over all its element's atoms, and its marks are the means around their 10% and 90% points. Its count includes its share of the bonds, so a formally empty shell has one too.", "Energies are from the Fermi level, and states are counted down to −12 eV, or −17 for Ti 3d, Sn 5s and Sn 5p. A shell may have gaps between its marks, so its centre is a mean and needn't be a level. Weight in a distant band can pull a mark far out, and the centre too.", "Densities of states are of both spins, and are converged to about 5%, except beside narrow peaks and in dips. Those at the Fermi level are averaged over about 0.1 eV, so beside a steep edge they take in its tail.", "The rest of the states lies in shells that aren't named, such as most elements' outer s, or in no orbital, as between the atoms. Most metals' empty p shells aren't projected on, so their neighbours' counts and shares take in part of that weight.", "These states are calculated without spin–orbit coupling, which would split Sn 5p.", "The remaining notes are on the crystal's structure and ground state.", "r²SCAN puts the magnetic metals Cr, Fe and Co too low in energy beside many of their compounds, so one that has been made can seem unstable, most of all where that element is among its competing phases.", "r²SCAN can give a metal moments that are too large, or that the real one lacks, and can choose the wrong order."], "caution": "The crystal's structure or ground state is in some doubt; see the notes after the results.", "structure": {"cell": {"a": 5.892, "b": 4.427, "c": 7.706}, "sites": [["Ti", "4c", 0.0018, 0.25, 0.2666], ["Fe", "4c", 0.1778, 0.25, 0.5772], ["Sn", "4c", 0.2149, 0.25, 0.9162]], "relaxed_in": "r²SCAN", "starting_structure": "a guess, made by putting other elements into a known structure and scaling its cell"}, "values": {"filled_shells": {"Ti 3d": {"electrons_per_atom": 3.0, "centre_eV": -1.87, "lower_mark_eV": -4.8, "upper_mark_eV": -0.6}, "Fe 3d": {"electrons_per_atom": 6.8, "centre_eV": -2.87, "lower_mark_eV": -4.4, "upper_mark_eV": -1.1}, "Sn 5s": {"electrons_per_atom": 1.4, "centre_eV": -8.56, "lower_mark_eV": -10.0, "upper_mark_eV": -4.7}, "Sn 5p": {"electrons_per_atom": 3.3, "centre_eV": -3.64, "lower_mark_eV": -6.0, "upper_mark_eV": -1.4}}, "states_at_the_fermi_level_per_eV_per_atom": 0.4, "mean_states_per_eV_per_atom_in_ranges_from_the_fermi_level": {"−1.5 to 0 eV": 0.74, "−0.3 to 0 eV": 0.25, "0 to 0.3 eV": 0.82, "0 to 1.5 eV": 1.07}, "shares_at_the_fermi_level_percent": {"Ti 3d": 51, "Fe 3d": 34, "Sn 5p": 9, "the rest": 6}, "states_at_the_fermi_level_per_eV_per_atom_of_its_element": {"Ti 3d": 0.6, "Fe 3d": 0.4, "Sn 5s": 0.005, "Sn 5p": 0.1}}, "ground_state": {"method": "r²SCAN", "program": "our DFT code", "energy_above_hull_meV_per_atom": 66, "magnetic_order": "antiferromagnetic"}, "notes_on_the_results": {"notes": ["Within 1.5 eV of the Fermi level the density of states, per eV and atom and averaged over about 0.1 eV, is highest (1.58) at the upper end of that range. Within 1.5 eV of the Fermi level it is lowest (0.21) at −0.15 eV.", "The remaining notes are on the crystal's structure and ground state.", "The crystal's relaxation moved far from the starting structure."]}, "run_times": {"this_property": ["Our DFT code, r²SCAN single point with density of states (12 atoms, 240 k-points, 1,485-point k-mesh for the density of states, spin-polarised): 2.0 min on 16 vCPUs (AMD EPYC)."]}}